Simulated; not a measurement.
{"formula": "Zn3In2O6", "space_group": "R3m", "property": "Bader charges", "method": {"name": "r²SCAN, with Bader's analysis of the density", "program": "our DFT code", "known_error": "In our tests on over 100 crystals, our DFT code's and VASP's mean charges of an element differed by 0.01 e in the median, and by about 0.3 e at most, in perchlorates, where our DFT code's match a calculation with all the electrons."}, "notes": ["A Bader charge is not an oxidation state: in a salt it's usually smaller, and in an alloy it also counts how the atoms share the space.", "Our own script averages the atoms' charges, and gives any maximum of the density on a bond between two like atoms of a non-metal or metalloid to those atoms.", "The remaining notes are on the crystal's structure and ground state.", "The gap of an oxide of Zn, Cd, In or tetravalent Sn in r²SCAN is often half the real one."], "caution": "The crystal's structure or ground state is in some doubt; see the notes after the results.", "structure": {"cell": {"a": 3.409, "c": 41.712}, "sites": [["Zn", "3a", 0, 0, 0], ["Zn", "3a", 0, 0, 0.1312], ["Zn", "3a", 0, 0, 0.5239], ["In", "3a", 0, 0, 0.2619], ["In", "3a", 0, 0, 0.3992], ["O", "3a", 0, 0, 0.0673], ["O", "3a", 0, 0, 0.1784], ["O", "3a", 0, 0, 0.3471], ["O", "3a", 0, 0, 0.452], ["O", "3a", 0, 0, 0.571], ["O", "3a", 0, 0, 0.9536]], "relaxed_in": "r²SCAN", "starting_structure": "a calculated one from the Alexandria database"}, "values": {"mean_charges_e": {"Zn": 1.29, "In": 1.94, "O": -1.29}, "mean_basin_volumes_Å3": {"Zn": 11.0, "In": 12.3, "O": 13.7}}, "ground_state": {"method": "r²SCAN", "program": "our DFT code", "energy_above_hull_meV_per_atom": 84, "magnetic_order": "none"}, "notes_on_the_results": {"notes": ["The remaining notes are on the crystal's structure and ground state.", "Another structure of this formula, one from the Materials Project in space group P2_1/m, lies 44 meV per atom below the crystal."]}, "run_times": {"this_property": ["Our DFT code, r²SCAN single point with Bader charges (11 atoms, 289 k-points): 18 s on 4 vCPUs (AMD EPYC)."]}}